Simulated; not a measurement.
{"formula": "CrAu14Zn", "space_group": "Amm2", "property": "plasma frequency and Fermi velocity", "method": {"name": "r²SCAN", "program": "The DFT code and BoltzTraP2 26.3.1", "known_error": "In our tests on 28 metals, its plasma frequencies missed the measured ones by 13% in the median and were mostly too high, most of all in the magnets Fe and FeSn, at 1.7 and 2.6 times the measured."}, "notes": ["BoltzTraP2 interpolated the bands from 6444 irreducible k-points. The sums over the Fermi surface are at 300 K, without spin–orbit coupling. The plasma frequency is Drude's, unscreened. All electrons are taken to have one mean free path λ, which isn't calculated. Correlations that make electrons heavier are left out.", "These are the figures of the magnetic order that is given, and can change much with that order.", "The remaining notes are on the crystal's structure and ground state.", "r²SCAN puts the magnetic metals Cr, Fe and Co too low in energy beside many of their compounds, so one that has been made can seem unstable, most of all where that element is among its competing phases.", "A non-collinear magnetic order, of which none was calculated, may be lower.", "r²SCAN can give a metal moments that are too large, or that the real one lacks, and can choose the wrong order."], "values": {"plasma_frequency_eV": 5.71, "rms_fermi_velocity_1e5_m_per_s": 8.89, "resistivity_times_mean_free_path_1e-16_ohm_m2": 14.7, "lowest_plasma_frequency_eV": 5.09, "highest_plasma_frequency_eV": 6.45, "resistivity_times_mean_free_path_along_best_axis_1e-16_ohm_m2": 11.9, "resistivity_times_mean_free_path_along_worst_axis_1e-16_ohm_m2": 18.0, "spin_polarisation_of_current_percent": -14}, "structure": {"cell": {"a": 9.499, "b": 5.866, "c": 9.908}, "sites": [["Cr", "2a", 0, 0, 0], ["Au", "2b", 0.5, 0, 0.1605], ["Au", "2b", 0.5, 0, 0.6606], ["Au", "4c", 0.2455, 0, 0.3309], ["Au", "4c", 0.2484, 0, 0.8315], ["Au", "4d", 0, 0.2498, 0.7521], ["Au", "4e", 0.5, 0.2487, 0.4121], ["Au", "8f", 0.24, 0.2487, 0.578], ["Zn", "2a", 0, 0, 0.5017]], "relaxed_in": "r²SCAN", "starting_structure": "a calculated one from the Alexandria database"}, "ground_state": {"method": "r²SCAN", "program": "dft", "energy_above_hull_meV_per_atom": 30, "magnetic_order": "ferromagnetic"}, "notes_on_the_results": {"notes": ["The plasma frequency is 6.45 eV along b, 5.51 along c and 5.09 along a, with a root mean square of 5.71.", "The resistivity times λ is 11.9 × 10⁻¹⁶ Ω m² along b, 15.5 along c and 18.0 along a, with a harmonic mean of 14.7.", "The mean plasma frequency is 3.76 eV for the majority spin and 4.30 eV for the minority spin, which add in squares. In these sums the two spins have 0.12 and 0.15 states per eV and atom, with root-mean-square velocities of 8.64 and 9.10 × 10⁵ m/s. With one relaxation time, the current's spin polarisation is 14%, in favour of the minority spin."]}, "run_times": {"this_property": ["r²SCAN single point with band energies, 51 runs (16 atoms, 768 k-points, spin-polarised): from 1.7 min (bands at 174 k-points) to 7.7 min (bands at 263 k-points) on 16 vCPUs, summing to 3.4 h.", "BoltzTraP2, band interpolation and Boltzmann transport, 5 runs (16 atoms, 16 bands): from 11 s (60 irreducible k-points) to 47 s (2,371 irreducible k-points) on 4 vCPUs (AMD EPYC), summing to 2.1 min.", "BoltzTraP2, band interpolation and Boltzmann transport (16 atoms, 16 bands, 6,444 irreducible k-points): 2.4 min on 32 vCPUs (AMD EPYC).", "Together these used 56 vCPU-hours."]}}